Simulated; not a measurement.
{"formula": "NiSO4", "space_group": "Pmn2_1", "property": "Bader charges", "method": {"name": "r²SCAN+U (U = 2.4 eV on Ni), with Bader's analysis of the density", "program": "our DFT code", "known_error": "In our tests on over 100 crystals, our DFT code's and VASP's mean charges of an element differed by 0.01 e in the median, and by about 0.3 e at most, in perchlorates, where our DFT code's match a calculation with all the electrons."}, "notes": ["A Bader charge is not an oxidation state: in a salt it's usually smaller, and in an alloy it also counts how the atoms share the space.", "Our own script averages the atoms' charges, and gives any maximum of the density on a bond between two like atoms of a non-metal or metalloid to those atoms.", "The remaining notes are on the crystal's structure and ground state.", "In our tests on oxides of divalent Mn or Ni, the gap in r²SCAN with a U was mostly too narrow, by up to 1.8 eV.", "r²SCAN+U can choose the wrong magnetic order, or give one to a crystal that really has none."], "structure": {"cell": {"a": 5.761, "b": 4.707, "c": 4.63}, "sites": [["Ni", "2a", 0, 0.0564, 0], ["S", "2a", 0, 0.6605, 0.4206], ["O", "2a", 0, 0.3658, 0.3295], ["O", "2a", 0, 0.6925, 0.734], ["O", "4b", 0.204, 0.8164, 0.2895]], "relaxed_in": "r²SCAN+U (U = 2.4 eV on Ni)", "starting_structure": "a calculated one from the Open Quantum Materials Database"}, "values": {"mean_charges_e": {"Ni": 1.46, "S": 4.08, "O": -1.38}, "mean_basin_volumes_Å3": {"Ni": 9.2, "S": 3.4, "O": 12.5}}, "ground_state": {"method": "r²SCAN+U", "program": "our DFT code", "energy_above_hull_meV_per_atom": 49, "magnetic_order": "antiferromagnetic"}, "notes_on_the_results": {"notes": ["The remaining notes are on the crystal's structure and ground state.", "The crystal lies 49 meV per atom above another structure of this formula, a measured one (COD 2310561) in space group Cmcm."]}, "run_times": {"this_property": ["Our DFT code, r²SCAN+U single point with Bader charges (24 atoms, 150 k-points, spin-polarised): 35 s on 16 vCPUs (AMD EPYC)."]}}